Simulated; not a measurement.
{"material": "amorphous Si₇₄Mg₂₆ oxide", "family": "silicate glasses and oxynitrides", "design": {"base": "Si", "second": "Mg", "second_percent": 26, "third": null, "third_percent": 0, "fourth": null, "fourth_percent": 0, "nitrogen": 0}, "nominal_atomic_percent": {"Mg": 9.49, "O": 63.5, "Si": 27.01}, "method": "One cell of this glass, which learned potentials quenched from the melt and DFT then relaxed. One cell's values scatter about the glass's. Springs kept the hot anions from pairing. So fast a quench leaves more disorder than a real glass has, and the composition may really crystallise or unmix. VASP then calculated the cells in r²SCAN+rVV10 at one k-point, without spin. A cell counts as relaxed if no force is over 0.15 eV/Å. A learned potential proposes how the ions follow a strain or a field, and directions in which it slides are pinned. That can leave one cell's modulus a fifth too high. The moduli are Voigt's averages, an upper bound. Neighbours are counted within 1.32 times the cation's usual distance to its three nearest anions, and their means are over the cations. The mean bond length averages each kind of bond's median. The formation energy is from the elements' crystals and molecules, whose runs had their own cutoff and k-meshes, with no correction. The electrons' responses are plain r²SCAN's. The spectrum is of independent electrons on a finer mesh, with the empty bands raised by HSE06's shift. Tauc's line is fitted where α is 30,000 to 200,000 per cm, and no gap is given where it ends well below the cells' lowest transitions. The index is at 633 nm, from ε∞ in a finite field, with that spectrum's dispersion.", "check_against_measurements": {"summary": "Against measurements on dense films and bulk glasses of oxides and oxynitrides, this method's mean error, and its root-mean-square error in a change, were: density 1% low and 5% (45 cases); Young's modulus 18% low and 21% (29 cases); index 1% high and 3% (34 cases); dielectric constant κ 3% low and 37% (76 cases); Tauc gap 13% low and 23% (31 cases, and 1 with no value). Over amorphous materials of all sorts, they were 1% high and 2% for 50 bond lengths, and 1% high and 13% for 53 coordination numbers. No formation energy or thermal conductivity was compared.", "properties": {"density": {"bar": "met", "least_change_taken_as_resolved": "12%"}, "Young's modulus": {"bar": "missed, with an error in a change of 21% (23% among films), against a bar of 11% and 64% for predicting no change", "least_change_taken_as_resolved": "26%"}, "refractive index": {"bar": "missed, with an error in a change of 4.1% among films, against a bar of 3.5% and 19% for predicting no change", "least_change_taken_as_resolved": "7%"}, "dielectric constant κ": {"bar": "missed, with an error in a change of 37% (45% among films), against a bar of 15% and 90% for predicting no change", "least_change_taken_as_resolved": "45%"}, "Tauc gap": {"bar": "missed, with an error in a change of 23%, against a bar of 9% and 39% for predicting no change", "least_change_taken_as_resolved": "26%"}, "mean bond length": {"bar": "missed, with an error in a change of 2.7% among films, against a bar of 2% and 22% for predicting no change", "least_change_taken_as_resolved": "4%"}, "mean coordination number": {"bar": "missed, with an error in a change of 13% (15% among films), against a bar of 10% and 69% for predicting no change", "least_change_taken_as_resolved": "17%"}}}, "atoms_in_the_cell": {"Mg": 9, "O": 63, "Si": 27}, "density_g_per_cm3": 2.484, "youngs_modulus_gpa": 71.045, "mean_coordination": 4.083, "mean_bond_length_angstrom": 1.731, "formation_energy_ev_per_atom": -2.938, "static_dielectric_constant": 5.267, "refractive_index": 1.529, "tauc_gap_ev": 6.152, "bulk_modulus_gpa": 47.238, "shear_modulus_gpa": 28.433, "electronic_dielectric_constant": 2.31, "hse06_gap_between_levels_at_gamma_ev": 5.628, "failures": [], "structure_from_the_learned_potential": {"cubic_cell_side_angstrom": 11.035, "positions_angstrom": {"Mg": [[1.28, 5.89, 5.915], [9.804, 3.432, 6.997], [7.559, 2.654, 2.904], [0.321, 0.643, 5.324], [4.253, 9.448, 2.484], [8.084, 0.582, 0.786], [7.468, 4.786, 5.037], [0.814, 3.725, 9.989], [2.219, 9.527, 4.477]], "O": [[8.309, 8.654, 9.081], [9.43, 9.906, 0.199], [4.22, 6.528, 8.632], [10.003, 3.532, 10.421], [4.175, 9.732, 4.378], [1.927, 5.474, 3.022], [9.101, 1.501, 7.898], [4.631, 8.756, 0.71], [0.511, 3.455, 8.022], [8.769, 3.789, 3.92], [2.761, 2.357, 6.793], [8.605, 9.249, 4.521], [7.892, 4.151, 6.958], [5.978, 6.702, 1.788], [7.445, 3.877, 9.601], [2.91, 4.635, 9.284], [5.72, 9.065, 8.842], [4.276, 5.58, 4.116], [7.813, 6.624, 4.814], [7.84, 0.372, 2.794], [10.844, 5.683, 1.495], [0.622, 0.954, 7.333], [2.728, 0.064, 0.075], [9.627, 7.276, 10.875], [8.002, 2.553, 0.969], [10.767, 4.744, 5.484], [3.902, 6.108, 0.284], [8.613, 7.129, 2.228], [6.548, 2.097, 7.955], [4.509, 10.101, 6.857], [2.186, 7.351, 4.78], [3.012, 9.218, 8.833], [9.864, 7.76, 6.199], [3.874, 2.404, 10.985], [6.531, 10.645, 4.977], [7.304, 8.278, 6.721], [7.622, 0.626, 10.001], [7.344, 8.518, 0.474], [6.109, 3.669, 3.936], [4.346, 0.389, 9.125], [10.078, 10.042, 7.588], [0.706, 9.274, 10.145], [5.329, 4.333, 7.791], [3.4, 3.177, 4.426], [1.755, 3.921, 0.894], [10.692, 0.562, 9.725], [2.375, 10.078, 2.522], [2.084, 1.904, 9.301], [3.581, 7.479, 2.542], [2.12, 0.77, 4.78], [0.893, 8.163, 7.689], [0.202, 3.538, 3.051], [7.323, 10.679, 7.601], [1.886, 7.032, 9.866], [2.902, 5.196, 6.663], [2.446, 1.702, 2.038], [0.534, 9.723, 5.482], [10.339, 2.252, 5.293], [8.349, 5.088, 0.691], [4.197, 3.791, 2.106], [6.633, 9.02, 2.884], [4.646, 1.183, 5.377], [0.412, 0.123, 1.149]], "Si": [[4.554, 7.263, 1.205], [4.983, 10.641, 5.408], [8.356, 7.911, 5.509], [3.002, 6.497, 3.698], [3.327, 1.16, 10.089], [7.147, 9.142, 8.055], [4.567, 4.033, 3.696], [8.483, 3.674, 10.895], [10.296, 3.614, 4.402], [2.003, 0.213, 1.537], [7.474, 10.155, 3.774], [4.411, 9.926, 8.447], [0.877, 4.667, 2.134], [7.157, 7.797, 1.925], [3.119, 2.968, 1.272], [3.185, 1.841, 5.289], [6.818, 3.697, 8.098], [10.331, 0.477, 8.167], [1.639, 8.445, 9.117], [10.913, 10.456, 10.838], [3.889, 5.08, 7.867], [8.67, 8.556, 10.623], [3.239, 6.146, 9.868], [10.869, 8.923, 6.679], [1.541, 2.256, 7.793], [9.378, 6.24, 1.086], [7.561, 0.972, 8.477]]}}, "structure_relaxed_by_dft": {"cubic_cell_side_angstrom": 10.989, "positions_angstrom": {"Mg": [[1.243, 5.872, 5.872], [9.757, 3.427, 6.962], [7.532, 2.625, 2.892], [0.31, 0.615, 5.297], [4.207, 9.399, 2.433], [8.045, 0.609, 0.768], [7.447, 4.757, 4.997], [0.822, 3.722, 9.94], [2.208, 9.47, 4.467]], "O": [[8.282, 8.625, 9.027], [9.358, 9.887, 0.219], [4.165, 6.525, 8.589], [9.967, 3.538, 10.371], [4.167, 9.678, 4.325], [1.934, 5.422, 3.051], [9.039, 1.514, 7.86], [4.586, 8.675, 0.674], [0.507, 3.442, 7.982], [8.739, 3.771, 3.875], [2.772, 2.327, 6.779], [8.597, 9.22, 4.498], [7.861, 4.151, 6.911], [5.964, 6.651, 1.82], [7.401, 3.889, 9.554], [2.879, 4.611, 9.234], [5.686, 8.995, 8.794], [4.292, 5.565, 4.128], [7.764, 6.6, 4.744], [7.809, 0.397, 2.777], [10.832, 5.661, 1.491], [0.62, 0.94, 7.311], [2.726, 0.064, 0.092], [9.631, 7.266, 10.816], [7.963, 2.563, 0.959], [10.715, 4.718, 5.441], [3.913, 6.02, 0.291], [8.628, 7.131, 2.224], [6.489, 2.113, 7.905], [4.459, 10.042, 6.812], [2.178, 7.329, 4.78], [2.971, 9.188, 8.797], [9.81, 7.706, 6.182], [3.921, 2.384, 10.942], [6.517, 10.594, 4.959], [7.259, 8.236, 6.67], [7.558, 0.619, 9.948], [7.302, 8.426, 0.452], [6.096, 3.624, 3.945], [4.35, 0.377, 9.085], [10.008, 10.005, 7.566], [0.69, 9.26, 10.141], [5.297, 4.354, 7.737], [3.375, 3.171, 4.409], [1.78, 3.902, 0.878], [10.621, 0.592, 9.7], [2.332, 10.016, 2.51], [2.084, 1.899, 9.279], [3.559, 7.426, 2.53], [2.108, 0.755, 4.755], [0.85, 8.104, 7.708], [0.218, 3.483, 3.022], [7.257, 10.641, 7.55], [1.875, 7.008, 9.894], [2.854, 5.174, 6.614], [2.483, 1.701, 2.045], [0.538, 9.662, 5.488], [10.294, 2.224, 5.271], [8.32, 5.104, 0.679], [4.214, 3.792, 2.103], [6.624, 8.995, 2.855], [4.638, 1.174, 5.334], [0.393, 0.178, 1.165]], "Si": [[4.544, 7.192, 1.207], [4.964, 10.581, 5.372], [8.317, 7.872, 5.467], [3.004, 6.465, 3.71], [3.335, 1.151, 10.051], [7.11, 9.1, 8.008], [4.561, 4.017, 3.7], [8.443, 3.685, 10.841], [10.259, 3.578, 4.366], [1.989, 0.226, 1.548], [7.458, 10.121, 3.752], [4.382, 9.865, 8.406], [0.9, 4.63, 2.13], [7.147, 7.747, 1.928], [3.147, 2.964, 1.262], [3.173, 1.828, 5.265], [6.777, 3.709, 8.048], [10.267, 0.491, 8.14], [1.612, 8.409, 9.123], [10.844, 10.444, 10.817], [3.847, 5.077, 7.815], [8.635, 8.522, 10.571], [3.221, 6.112, 9.845], [10.806, 8.873, 6.681], [1.54, 2.242, 7.766], [9.376, 6.232, 1.076], [7.498, 0.983, 8.425]]}}, "run_times": ["melt and quench on the learned potential PET-MAD-S 1.6 (with VASP's single points, to correct its pressure), 6 runs (99 to 101 atoms): 4,742 to 7,083 s each on 4 vCPUs (AMD EPYC, Intel Xeon).", "r²SCAN+rVV10 relaxation in VASP, 6 runs (99 to 101 atoms): 214 to 867 s each on 16 vCPUs (AMD EPYC, Intel Xeon).", "r²SCAN response to a field in VASP, 4 runs (99 to 101 atoms): 795 to 1,487 s each on 16 vCPUs (AMD EPYC, Intel Xeon).", "r²SCAN response to a field in VASP (again, by damped steps, as the Born charges had missed their sum rule) (99 atoms): 2,618 s on 16 vCPUs (AMD EPYC).", "r²SCAN+rVV10 force constants in VASP, 4 runs (99 to 101 atoms): 373 to 743 s each on 16 vCPUs (AMD EPYC, Intel Xeon).", "r²SCAN+rVV10 elastic constants in VASP, 6 runs (99 to 101 atoms): 732 to 1,144 s each on 16 vCPUs (AMD EPYC, Intel Xeon).", "HSE06 levels in VASP, 4 runs (99 to 101 atoms): 128 to 178 s each on 16 vCPUs (AMD EPYC).", "r²SCAN optical spectrum in VASP, 4 runs (99 to 101 atoms): 324 to 607 s each on 16 vCPUs (AMD EPYC, Intel Xeon)."]}